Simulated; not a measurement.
{"formula": "Cs3Pb2(CO3)3I", "space_group": "C2/m", "property": "relaxed structure and formation energy", "method": {"name": "r²SCAN", "program": "dft", "known_error": "On oxides and halides in our tests, it missed measured formation enthalpies by 0.07 eV per atom and volumes by 1% on average. Its competing phases and elements may have used any of our builds. Put on one zero, their energies agreed within 0.13 meV per atom in nine of ten, but about one magnetic run in fifty ended in another state."}, "notes": ["A learned potential took the relaxation's first steps, and DFT finished it. No distortion of lower symmetry was looked for, except any that an order of spins or orbitals brings, so the crystal may be unstable against one.", "The values with spin–orbit coupling rest on a further run, with no atom moved. All the others leave it out. In our tests on four compounds of Pb, formation energies lay 0.12 eV per atom below measured enthalpies on average without the coupling, and 0.03 below with it.", "The hull is built from a list of measured and predicted phases of these elements, in the same method. Most of those were relaxed by a learned potential and then loosely by DFT, which in a few left the potential's cell as it was.", "Without spin–orbit coupling, which lowers free atoms of Tl, Pb, Bi and Po, the cohesive energy is too high.", "A label such as Cs1 counts that element's sites, in the structure's order.", "Our list of phases has no other structure of this formula, so none was compared.", "The gap in r²SCAN is typically 20 to 30% too narrow, by our tests.", "With spin–orbit coupling a gap in r²SCAN is usually too narrow, so it needn't be nearer the real one than the gap without."], "caution": "Some of these results are doubtful; see the notes after them.", "values": {"formation_energy_eV_per_atom": -1.689, "energy_above_hull_meV_per_atom": 0, "cohesive_energy_eV_per_atom": 4.87, "band_gap_eV": 3.84, "gap_is_direct": false, "least_direct_gap_eV": 4.03, "density_g_per_cm3": 4.67, "volume_Å3_per_atom": 22.13, "magnetic_order": "none", "formation_energy_with_spin_orbit_eV_per_atom": -1.655, "band_gap_with_spin_orbit_eV": 3.44, "least_direct_gap_with_spin_orbit_eV": 3.57, "dimensions_of_bonding": 3, "is_polar": false, "nearest_neighbours_Å": {"C–O": 1.27, "Pb–O": 2.31, "Cs–O": 2.99, "Pb–I": 3.61}, "neighbours": {"Cs1": "5 O at 2.99 to 3.46 Å and 2 I at 3.88 Å", "Cs2": "7 O at 3.12 to 3.54 Å and 2 I at 4.02 Å", "Cs3": "9 O at 3.02 to 3.76 Å and 4 C (2 at 3.33, 1 at 3.62 and 1 at 3.66 Å) [4 more O at 3.94 to 3.98 Å]", "Pb1": "6 O (3 at 2.31 to 2.37 and 3 at 2.73 to 2.89 Å) and 1 I at 3.61 Å", "Pb2": "6 O (3 at 2.36 to 2.39 and 3 at 2.77 to 2.92 Å) and 2 I at 3.64 and 4.07 Å", "C1, C2 and C3": "3 O at 1.27 to 1.30 Å and 2 Cs at 3.33 to 3.66 Å", "O1": "1 C at 1.29 Å, 2 Pb at 2.73 Å and 3 Cs (1 at 3.25, 1 at 3.46 and 1 at 3.76 Å)", "O2": "1 C at 1.28 Å, 2 Pb at 2.77 Å and 2 Cs at 2.99 and 3.55 Å", "O3 and O4": "1 C at 1.29 to 1.30 Å, 1 Pb at 2.31 to 2.36 Å (C–O–Pb 108°) and 3 Cs at 3.18 to 3.54 Å", "O5": "1 C at 1.27 Å, 2 Pb at 2.89 and 2.92 Å and 2 Cs at 3.08 Å", "O6 and O7": "1 C at 1.29 Å, 1 Pb at 2.37 to 2.39 Å (C–O–Pb 102 to 103°) and 2 Cs at 3.02 to 3.21 Å", "I": "3 Pb (1 at 3.61, 1 at 3.64 and 1 at 4.07 Å) and 4 Cs (2 at 3.88 and 2 at 4.02 Å)"}, "shortest_distances_of_other_pairs_Å": {"Pb–C": 2.93}, "lowest_mixture_of_other_formulas": [{"formula": "Cs2Pb2(CO3)3", "space_group": "I2_13", "share_of_atoms": 0.889, "formation_energy_eV_per_atom": -1.655, "structure_is_by_analogy": true}, {"formula": "CsI", "space_group": "Pm-3m", "share_of_atoms": 0.111, "formation_energy_eV_per_atom": -1.78, "structure_is_from": "the Materials Project"}], "energy_above_that_mixture_meV_per_atom": -20}, "structure": {"cell": {"a": 24.953, "b": 5.428, "c": 12.909, "beta": 114.35}, "sites": [["Cs", "4i", 0.0178, 0, 0.1978], ["Cs", "4i", 0.207, 0, 0.8393], ["Cs", "4i", 0.2227, 0, 0.3576], ["Pb", "4i", 0.3956, 0, 0.9621], ["Pb", "4i", 0.4036, 0, 0.5231], ["C", "4i", 0.1458, 0, 0.5417], ["C", "4i", 0.1504, 0, 0.0471], ["C", "4i", 0.362, 0, 0.7121], ["O", "4i", 0.1024, 0, 0.062], ["O", "4i", 0.104, 0, 0.4414], ["O", "4i", 0.3312, 0, 0.7722], ["O", "4i", 0.3336, 0, 0.6028], ["O", "4i", 0.418, 0, 0.7595], ["O", "8j", 0.1669, 0.2055, 0.5927], ["O", "8j", 0.1746, 0.2052, 0.0392], ["I", "4i", 0.4234, 0, 0.2594]], "relaxed_in": "r²SCAN", "before_relaxation": {"source": "a calculated one from the Materials Cloud three-dimensional crystals database, as copied in the data set Massive Atomic Diversity", "space_group": "C2/m", "cell": {"a": 24.588, "b": 5.41, "c": 12.755, "beta": 114.73}, "sites": [["Cs", "4i", 0.018, 0, 0.1989], ["Cs", "4i", 0.2072, 0, 0.84], ["Cs", "4i", 0.224, 0, 0.3584], ["Pb", "4i", 0.3974, 0, 0.9668], ["Pb", "4i", 0.4062, 0, 0.5235], ["C", "4i", 0.1446, 0, 0.5448], ["C", "4i", 0.1497, 0, 0.042], ["C", "4i", 0.3622, 0, 0.7128], ["O", "4i", 0.0997, 0, 0.0536], ["O", "4i", 0.1007, 0, 0.4435], ["O", "4i", 0.3304, 0, 0.7729], ["O", "4i", 0.3334, 0, 0.6013], ["O", "4i", 0.4196, 0, 0.7624], ["O", "8j", 0.1667, 0.2069, 0.5964], ["O", "8j", 0.1748, 0.2065, 0.0356], ["I", "4i", 0.4262, 0, 0.2631]]}}, "notes_on_the_results": {"notes": ["Through its 6 O and 1 I, Pb1 shares edges with 3 C, and corners with 5 Pb. Through its 6 O and 2 I, Pb2 shares edges with 1 Pb and 3 C, and corners with 5 Pb. Through its 3 O, each C shares edges with 2 Pb. That count leaves out Cs.", "The formation energy is relative to bcc Cs, fcc Pb, graphite, O₂ molecules and solid I₂.", "No moments survive from a start with parallel spins.", "The band gap is indirect, from the zone-boundary point k = (0.5, 0.5, 0) to the zone-boundary point k = (1, 0, 0). The least direct gap lies at the zone-boundary point k = (1, 0, 0). Here k is in the reciprocal axes of the conventional cell.", "Its band edges weren't searched for again with spin–orbit coupling, so its gap with that may be too wide."]}, "run_times": {"relaxation_and_ground_state": ["The learned potential PET-MAD, first guess at the structure, which DFT may not use (36 atoms): 18 s on 4 vCPUs (AMD EPYC).", "r²SCAN single point, 2 runs (36 atoms): 20 s (15 k-points, spin-polarised) and 20 s (60 k-points) on 16 vCPUs (AMD EPYC).", "r²SCAN single point (36 atoms, 10 k-points): 22 s on 4 vCPUs (AMD EPYC).", "r²SCAN relaxation (36 atoms, 15 k-points, 8 steps): 23 s on 16 vCPUs (AMD EPYC).", "r²SCAN single point with band energies, 2 runs (36 atoms, 15 k-points): 19 s (bands at 19 k-points) and 30 s (bands at 44 k-points) on 16 vCPUs (AMD EPYC).", "r²SCAN+SOC single point with band energies (36 atoms, 10 k-points, bands at 9 k-points): 30 s on 16 vCPUs (AMD EPYC).", "Together these used 41 vCPU-minutes."]}}